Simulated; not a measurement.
{"step": "MoCp2Cl2* → MoCpCl2* + (Cp)*", "covered_by": "O*, 20 in the cell, or 11.4 a nm²", "abbreviations": {"Cp": "cyclopentadienyl, C5H5"}, "face": "Mo(110)", "about": "Part of a network of reactions for the thermal atomic layer deposition of Mo on itself. The slab was cut from the crystal at rev-vdW-DF2's lattice (a = 3.149 Å), and is 6.7 Å thick, with its lowest 50% of atoms held. In rev-vdW-DF2's tests of this slab with Cl, CO and an adatom, a finer k-mesh than the energies' moved an energy of adsorption by up to 0.03 eV (1.5%), a wider cell (where the site was the same) by 0.02 eV (0.8%), and more held layers by 0.02 eV (0.9%), where the percentages are of those energies' mean size. ", "method": "Plane-wave PAW DFT in our DFT code. rev-vdW-DF2 made the structures and vibrations, from starts that learned potentials proposed, and r²SCAN+rVV10, optB88-vdW and RPBE are single points on those structures. optB88-vdW is close kin to rev-vdW-DF2, so their agreement shows little. RPBE has no dispersion, so it binds large fragments too weakly, to the slab and to each other. A star marks what is adsorbed. Energies are electronic, with no zero-point energy unless they say so. PET-MAD ran with D3 dispersion. The slab is Mo100, with its lowest 50 atoms held, in a cell of 1.75 nm² by 27.5 Å, with a dipole correction. Its k-mesh is 2×2 shifted for structures and 3×3 for energies, which are extrapolated from a Gaussian smearing of 0.2 eV. Each energy had a search for lower electronic states. rev-vdW-DF2's also tested for a magnet, and the other methods have spin only where it found one. In a bond or a structure the slab's atoms are marked (s) and the layer's (l), and z is from the slab's highest atom under the layer alone. Atoms count as bonded within 1.22 times the sum of their covalent radii plus 0.1 Å, and hollows of different stacking aren't told apart. Wavenumbers are with the slab held still, so by the reduced mass the stretch of a bond to one of its atoms is too low, by up to about half where that atom is much the lighter. The layer is held still too, so the stretch of a heavy atom's bond to one of its light atoms can be several times too low. The layer's copies are spectators, and whatever the equation names is added to them. Every structure has that same count, which stay whole on the slab but are arranged anew, and its energy is taken against the layer alone, as its own search arranged it, which needn't be the lowest way. What is added can squeeze the spectators into the rest of a small cell, which can cost more than on a wide face at this coverage. Only a metal atom that is added, bare or in a complex, may bond to spectators, and not if one of its ligands is their like. Any other bond to one counts as another species, and so as another step. Whether such a layer would form, or last at a process's temperature, isn't tested here. Each reactant and product is at its lowest found, in a cell of its own with the whole layer. But MoCp2Cl2* was sought by landing the free molecule, so a lower form may lie behind a barrier. A path may pass through such a form, and the values still count from the given one.", "the_layer_alone_in_rev-vdW-DF2": {"copies_by_their_bonds": {"O to 3 Mo": 16, "O to 4 Mo": 4}}, "search": "The learned potential PET-MAD began 32 scans, tried tops in 48 further arrangements of the spectators, and refined the lowest. Another search began from a low pose of MoCp2Cl2* that DFT had relaxed. DFT tried only the lowest few paths, and a lower one may exist. Moves between sites, of the spectators too, are taken to be faster than the step.", "known_errors": ["Against 15 barriers of small molecules on Ru, Rh, Ir and NiAl, derived from measurements (three are those of functionals that match molecular beams, one of them RPBE), the mean absolute error was 0.41 eV (46% of the mean size) in rev-vdW-DF2, 0.50 (55%) in r²SCAN+rVV10, 0.35 (39%) in optB88-vdW and 0.16 (18%) in RPBE. On average rev-vdW-DF2 put the 7 from the gas 0.56 eV (77%) too low, the 5 splittings on the surface 0.29 eV (31%) too low and the 3 recombinations 0.28 eV (22%) too high. In rev-vdW-DF2, 29 differences between them of over 0.2 eV (0.87 on average) were 58% off, and 86% had the right sign. So rev-vdW-DF2 missed our pass mark (0.2 eV and 25%, with differences under 50% off and 85% right in sign). RPBE met it. Trends between faces are barely tested. No measured case had a halogen, a precursor or a large ligand, or was on Mo or a silicide.", "In all 26 whole reactions that were checked against tabulated enthalpies (of metal halides, carbonyls and RuO₄), all four methods put the way from the gaseous precursor to the film too far uphill, by a mean 1.6 to 1.9 eV a molecule (47% to 57% of the mean size). Their spread doesn't show this error, and how it's shared among the steps is unknown.", "That check is of clean faces. Among spectators only two values were checked, water's binding among O on Ru and CO's barrier to burning among O on Rh (with 0.44 of a layer, against the measured 0.5), and the mean absolute error was 0.18 eV (20% of the mean size) in rev-vdW-DF2, 0.33 (37%) in r²SCAN+rVV10, 0.18 (21%) in optB88-vdW and 0.27 (30%) in RPBE. These are too few for a pass.", "A lower arrangement may exist. A fragment that is no step's reactant has seldom had such a start.", "Of 161 random states and tops on covered faces, a search twice as long from another seed found one lower by over 0.1 eV for 29 (18%), by 1.12 eV at most, and only a higher one for 25. It found one for 1 of the 2 that had none.", "In 14 random cases with no spin in the narrower cells, VASP's r²SCAN+rVV10 gave the saddles' heights over their two ends within 0.008 eV of this program's on average (1.0% of their mean size), and 0.04 eV at worst."], "outcome": "The top is a saddle that was converged on DFT's forces, with a negative curvature along its mode. DFT relaxations from its two sides gave the structures before and after it. Those could stop at 0.05 eV/Å, so either may be a shelf and no true minimum. It's the highest point of a path of several stages, not all of which DFT followed.", "top_above_the_reactants_eV": {"covered": {"r²SCAN+rVV10": 2.4, "optB88-vdW": 2.46, "RPBE": 3.22}}, "top_above_the_free_molecule_eV": {"covered": {"r²SCAN+rVV10": -0.66, "optB88-vdW": -0.39, "RPBE": 2.31, "signs": "differ, but only by RPBE's"}}, "rates": {"about": "By transition-state theory, at kT/h over the highest in free energy of the top and the two sides, with no tunnelling, diffusion or count of equivalent paths. Where two fragments meet, a constant is per site, and is to be multiplied by both coverages. The adsorbate's atoms vibrate harmonically on a rigid slab, with imaginary modes and those under 50 cm⁻¹ raised to that, which understates the entropy of what is loosely bound. They leave out the layer's own vibrations and the entropy of its arrangements. The products apart have no energy here, so no rise to them is counted.", "°C": [200, 300, 400], "forward": {"rev-vdW-DF2_zero_point_change_to_the_top_eV": -0.1, "rev-vdW-DF2_prefactor_over_the_top_at_300_°C_per_s": "4.5e+12", "log10_rate_constant_per_s": {"rev-vdW-DF2": [-13.6, -8.9, -5.7], "r²SCAN+rVV10": [-12.0, -7.6, -4.5], "optB88-vdW": [-12.6, -8.1, -5.0], "RPBE": [-20.8, -14.9, -10.7], "range": [8.8, 7.3, 6.2], "range_without_RPBE": [1.6, 1.3, 1.2]}}, "from_the_gas": {"about": "Of an ideal gas that is trapped at every collision, and then either leaves or takes this step, on 15 sites a nm². It assumes a free way to where the path begins, which may be a ready hole in the layer, so the real chance may be orders of magnitude lower.", "collisions_per_site_and_s_at_10_Pa": [4700.0, 4300.0, 3900.0], "log10_chance_per_collision_if_the_way_in_is_free": {"rev-vdW-DF2": [-3.9, -4.1, -4.2], "r²SCAN+rVV10": [0.0, -0.2, -0.6], "optB88-vdW": [-1.4, -2.0, -2.4], "RPBE": [-30.2, -25.8, -22.7], "range": [30.2, 25.6, 22.1], "range_without_RPBE": [3.9, 3.9, 3.6]}}}, "in_rev-vdW-DF2": {"apart": {"MoCp2Cl2*": "Cl to 1 Mo; Cl to 2 Mo", "(Cp)*": "C to 1 Mo (×5)"}, "along_the_path": {"before": {"eV_against_the_top_on_the_structures_mesh": -0.7, "parting_Mo1–C18_Å": 2.34, "bonded": "Mo to 1 Mo; Cl to 2 Mo; Cl to 3 Mo; Mo to a spectator's O"}, "top": {"eV_against_the_top_on_the_structures_mesh": 0.0, "parting_Mo1–C18_Å": 3.5, "bonded": "Mo to 1 Mo; C to 1 Mo; Cl to 2 Mo (×2); Mo to a spectator's O"}, "after": {"eV_against_the_top_on_the_structures_mesh": -0.37, "parting_Mo1–C18_Å": 4.41, "bonded": "Mo to 3 Mo; C to 1 Mo; Cl to 2 Mo (×2); Mo to a spectator's O (×2)"}}, "at_the_top": {"bonds_to_the_slab_Å": {"Mo1–Mo(s)": [3.02], "C12–Mo(s)": [2.49], "Cl22–Mo(s)": [2.56, 2.58], "Cl23–Mo(s)": [2.52, 2.85]}, "own_bonds_Å": {"Mo1–C2": 2.31, "Mo1–C4": 2.29, "C2–C4": 1.43, "Mo1–C6": 2.3, "C4–C6": 1.43, "Mo1–C8": 2.33, "C6–C8": 1.43, "Mo1–C10": 2.33, "C2–C10": 1.43, "C8–C10": 1.42, "C12–C14": 1.47, "C14–C16": 1.37, "C16–C18": 1.44, "C12–C20": 1.45, "C18–C20": 1.39, "Mo1–Cl22": 2.47, "Mo1–Cl23": 2.4}, "bader_charge_e": 0.08, "bader_charges_e": {"Mo1": 1.44, "C2": -0.13, "C4": -0.13, "C6": -0.14, "C8": -0.12, "C10": -0.09, "C12": -0.2, "C14": -0.03, "C16": -0.04, "C18": -0.08, "C20": -0.04, "Cl22": -0.56, "Cl23": -0.52}, "work_function_eV": {"the_layer_alone": 6.07, "with_it": 4.91}, "moment_of_the_cell_μB": 1.53, "wavenumbers_cm-1": "15i 55 64 67 88 99 114 126 135 142 158 182 189 205 210 225 258 281 312 343 355 559 571 574 581 715 747 766 793 796 810 812 814 822 836 880 882 889 946 977 998 998 1008 1032 1050 1052 1070 1107 1115 1215 1246 1278 1339 1349 1358 1394 1407 1409 1482 2963 3106 3122 3133 3138 3144 3150 3152 3157 3160", "to_the_nearest_spectators_Å": ["Mo1–O(l) 2.01", "H13–O(l) 2.31", "H11–O(l) 2.48"], "structure_Å": "Mo1 0.00 0.00 2.80; C2 1.76 0.11 4.29; H3 2.58 0.81 4.13; C4 0.54 0.37 4.99; H5 0.27 1.30 5.48; C6 -0.27 -0.81 4.93; H7 -1.26 -0.94 5.36; C8 0.46 -1.81 4.20; H9 0.11 -2.80 3.94; C10 1.70 -1.23 3.81; H11 2.45 -1.72 3.19; C12 -3.30 3.06 2.77; H13 -4.31 3.46 2.60; C14 -2.34 3.94 3.45; H15 -2.12 4.97 3.16; C16 -1.77 3.26 4.49; H17 -1.00 3.65 5.16; C18 -2.34 1.94 4.54; H19 -2.18 1.20 5.33; C20 -3.26 1.81 3.52; H21 -3.94 0.98 3.36; Cl22 -2.26 -0.75 2.14; Cl23 0.18 2.31 2.17; Mo(s) -0.13 0.41 -0.19; Mo(s) -3.55 3.12 0.29; Mo(s) -1.93 -2.14 -0.01; Mo(s) -2.89 0.35 -0.08; Mo(s) -0.99 3.00 0.05; Mo(s) 1.85 2.94 -0.06; O(l) 1.13 -0.43 1.20; O(l) -5.85 4.22 1.06; O(l) 2.14 -3.08 1.14"}}, "notes": ["MoCp2Cl2* is bound differently on the clean face (Mo to 1 Mo; C to 2 Mo (×2); C to 1 Mo (×3); H to 1 Mo; Cl to 2 Mo; Cl to 1 Mo), so the two faces' values are of unlike states.", "The clean face's top is no saddle.", "The two faces' tops are bound in unlike ways, so their difference includes a change of path."], "doubts": ["The barrier to getting through the layer from the gas has no estimate here, and may be what limits this step.", "Some of these results are doubtful; see the notes after them."], "notes_on_the_results": {"doubts": ["In rev-vdW-DF2 1 of 5 starts of MoCp2Cl2* on the clean face didn't stay as they were. The lowest of those became Mo(cyclo[CCHCHCHCH])CpCl* + Cl* + H*, 3.15 eV below the given state, which may be short-lived.", "On PET-MAD 28 of 64 starts of MoCp2Cl2* on the clean face broke up, so it may split as it lands. Its state is only the lowest that stayed whole."]}, "run_times": ["a search for a fragment's layers with the learned potential PET-MAD (137 atoms): 3,365 s on 16 vCPUs (AMD EPYC).", "anneals by molecular dynamics, and relaxations with a learned potential, and not DFT (120 atoms): 127 s on one shared H100.", "relaxations with a learned potential, and not DFT (120 atoms): 2 s on one shared H100.", "rev-vdW-DF2 relaxation of a slab in our DFT code, 5 runs (120 atoms): 97 to 429 s each on 16 vCPUs (AMD EPYC, Intel Xeon).", "rev-vdW-DF2 single point on a slab in our DFT code, with a search for lower electronic states, 2 runs (120 atoms): 64 to 420 s each on 16 vCPUs (AMD EPYC).", "a search for a fragment's poses with the learned potential PET-MAD (123 atoms): 696 s on 16 vCPUs (AMD EPYC).", "a search for a step's saddles with the learned potential PET-MAD, 4 runs (123 to 143 atoms): 3,957 to 6,213 s each on 16 vCPUs (AMD EPYC, Intel Xeon).", "a search for a fragment's poses among spectators with the learned potential PET-MAD (143 atoms): 1,586 s on 16 vCPUs (Intel Xeon).", "rev-vdW-DF2 search for a saddle and its ends in our DFT code, with the learned potential PET-MAD choosing the steps, 3 runs (143 atoms): 3,435 to 26,722 s each on 16 vCPUs (Intel Xeon).", "a run of our DFT code that needed more memory (120 atoms): 266 s on 16 vCPUs (AMD EPYC).", "rev-vdW-DF2 single point on a slab in our DFT code, with a search for lower electronic states, 2 runs (120 to 143 atoms): 310 to 452 s each on 32 vCPUs (AMD EPYC, Intel Xeon).", "r²SCAN+rVV10 single point on a slab in our DFT code, with a search for lower electronic states (120 atoms): 423 s on 16 vCPUs (AMD EPYC).", "optB88-vdW single point on a slab in our DFT code, with a search for lower electronic states (120 atoms): 142 s on 16 vCPUs (AMD EPYC).", "RPBE single point on a slab in our DFT code, with a search for lower electronic states (120 atoms): 119 s on 16 vCPUs (AMD EPYC).", "r²SCAN+rVV10 single point on a slab in our DFT code, with a search for lower electronic states (143 atoms): 731 s on 32 vCPUs (Intel Xeon).", "optB88-vdW single point on a slab in our DFT code, with a search for lower electronic states (143 atoms): 421 s on 32 vCPUs (Intel Xeon).", "RPBE single point on a slab in our DFT code, with a search for lower electronic states (143 atoms): 540 s on 32 vCPUs (AMD EPYC).", "rev-vdW-DF2 force constants of an adsorbate by finite differences in our DFT code, 4 runs (143 atoms): 4,072 to 5,387 s each on 16 vCPUs (Intel Xeon)."]}